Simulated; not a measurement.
{"formula": "Rb2CoO3", "space_group": "Cmce", "property": "magnetic ordering temperature, exchange couplings and magnons", "method": {"name": "r²SCAN linear response, with a classical Monte Carlo", "program": "The DFT code and UppASD 6.0.2", "known_error": "On insulators it came within a fifth of the measured ordering temperature for 10 of 16 in our first test, but within a quarter for only 3 of 11 in a second, where it gave 0.5 to 5 times the measured one."}, "notes": ["The spins are turned slightly, with all the electrons free to relax, and the energy is mapped on E = −Σ J e·e over pairs of unit vectors, so a positive J favours parallel spins.", "The magnons are from linear spin-wave theory without anisotropy.", "The response is on a k-mesh of 45 points, with 492 empty bands and a smearing of 0.05 eV.", "The response leaves out the U with which the crystal was relaxed.", "The Curie–Weiss temperature is much rougher than an ordering temperature, and can have the wrong sign where couplings compete.", "A coupling's neighbours are the number of such pairs that an atom of its first site has, on average.", "With the same couplings, quantum spins S would have mean-field and Curie–Weiss temperatures (S + 1)/S times as large as these classical ones.", "An element's sites are numbered as they come in the structure.", "The remaining notes are on the crystal's structure and ground state.", "In our tests on oxides, the gap in r²SCAN with a U missed measured ones by 0.5 eV on average, and was about as often too wide as too narrow.", "r²SCAN+U can choose the wrong magnetic order, or give one to a crystal that really has none."], "caution": "Some of these results are doubtful; see the notes after them.", "structure": {"cell": {"a": 5.846, "b": 11.825, "c": 13.163}, "sites": [["Rb", "8f", 0, 0.0587, 0.1405], ["Rb", "8f", 0, 0.1363, 0.5751], ["Co", "8f", 0, 0.2432, 0.3293], ["O", "8e", 0.25, 0.2733, 0.25], ["O", "8f", 0, 0.0988, 0.3606], ["O", "8f", 0, 0.1682, 0.9356]], "relaxed_in": "r²SCAN+U (U = 2.3 eV on Co)", "starting_structure": "a calculated one from the Materials Cloud three-dimensional crystals database, as copied in the data set Massive Atomic Diversity"}, "values": {"neel_temperature_K": null, "mean_field_temperature_K": 1040, "curie_weiss_temperature_K": -1040, "model_keeps_the_order": true, "magnon_bandwidth_meV": 119, "fastest_magnon_speed_km_per_s": 53, "slowest_magnon_speed_km_per_s": 4.9, "mean_spins_with_what_they_induce_μB": {"Co": 4.52}, "chief_couplings": [{"pair": "Co–Co", "distance_Å": 3.59, "neighbours": 2, "spins": "opposed", "J_meV": -134.2}, {"pair": "Co–Co", "distance_Å": 5.36, "neighbours": 2, "spins": "parallel", "J_meV": 0.37}, {"pair": "Co–Co", "distance_Å": 5.85, "neighbours": 2, "spins": "parallel", "J_meV": -0.5}, {"pair": "Co–Co", "distance_Å": 7.3, "neighbours": 1, "spins": "opposed", "J_meV": -0.5}]}, "ground_state": {"method": "r²SCAN+U", "program": "dft", "energy_above_hull_meV_per_atom": 0, "magnetic_order": "antiferromagnetic"}, "notes_on_the_results": {"notes": ["In this calculation it is an insulator. The moments on O2 (0.47 μB) and O3 (0.47 μB) count as induced, and not as spins.", "All of one atom's couplings add up to: Co +269 meV. In such a sum each counts as positive where it favours this order. The model fades them out between 7 and 14 Å, and each sum is of the faded ones, though the chief couplings are given whole. In the model, parallel spins lie 269 meV per spin above this order, with the structure held.", "In the model this order is stable against every small turn, so no spiral, canting or other order lies lower.", "In a classical Monte Carlo (UppASD) it orders at 91 K, against 1040 K in mean field. Its couplings of over a twentieth of the strongest join the spins only into chains. The Monte Carlo's figure then rests on what little holds the order together, and on the shape of the sample that was simulated, so it isn't given as a value. Whether and where the real crystal orders would also depend on quantum fluctuations and on the anisotropy, which is left out."]}, "run_times": {"this_property": ["r²SCAN single point (48 atoms, 16 k-points, spin-polarised, light settings): 16 s on 16 vCPUs (AMD EPYC).", "r²SCAN single point with exchange couplings (48 atoms, 45 k-points, spin-polarised): 18 min on 32 vCPUs (AMD EPYC).", "UppASD, classical Heisenberg Monte Carlo temperature scan with the model's ground state and spin waves (8 spins and 416 couplings per cell, supercells of some thousands of spins): 35 s on 16 vCPUs (Intel Xeon).", "Together these used 9.9 vCPU-hours."]}}